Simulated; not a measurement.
{"formula": "La6NbO12", "space_group": "R-3", "property": "phonon spectrum", "method": {"name": "harmonic phonons by finite displacements in r²SCAN", "program": "The DFT code for the forces and phonopy 4.13 for the interpolation, with our own scripts for the force constants and sums", "known_error": "In our tests on crystals that r²SCAN makes magnetic metals, the highest optical frequency at Γ, without any longitudinal shift, was typically 4% from the measured one and at worst 19% (12 crystals), but it gave a stable ferromagnet (hcp Co) a large imaginary mode in two programs."}, "notes": ["The force constants are from frozen waves at 4 distinct wavevectors, on a superlattice that is at least 13 Å across.", "The electrons are smeared by 0.15 eV, which weakens any anomaly that comes from the Fermi surface.", "The sums over the modes are given whether or not the crystal survives to each temperature, and leave out anharmonicity, thermal expansion, the electrons' part and the spins' part.", "The k-points can move a metal's low modes far: in our tests a denser mesh raised one by half in one metal, and made a large imaginary one real in another.", "The spectrum is that of this magnetic state, and weak moments that the real metal lacks could hide an instability.", "An instability that the Fermi surface causes between the calculated wavevectors could be missed, as could a weak one to a uniform strain.", "The Debye temperature is that of a Debye spectrum with the same mean frequency, and can lie far from the usual one, which rests on the sound waves.", "The dispersion's lines are in the reciprocal axes of the conventional cell, and run from Γ up to the wave that doubles the primitive cell. A point with * is interpolated, which is least sure for the lowest branches, and can make a real mode imaginary.", "Wavevectors q are in the reciprocal axes of the conventional cell. After ≡ comes the shortest equivalent one.", "The remaining notes are on the crystal's structure and ground state.", "Without a U, r²SCAN can turn an insulating oxide or halide with moments into a metal.", "r²SCAN can give a metal moments that are too large, or that the real one lacks, and can choose the wrong order."], "caution": "Some of these results are doubtful; see the notes after them.", "values": {"has_imaginary_modes": false, "highest_frequency_cm-1": 676, "optical_frequencies_at_gamma_cm-1": [85, 85, 96, 107, 107, 109, 109, 110, 116, 121, 121, 147, 151, 151, 161, 161, 162, 171, 201, 201, 216, 216, 221, 242, 258, 258, 266, 266, 269, 275, 278, 278, 284, 284, 294, 319, 319, 335, 337, 352, 362, 375, 375, 400, 418, 418, 445, 445, 462, 483, 483, 516, 516, 675], "frequencies_at_zone_boundary_cm-1": {"q = (1/2, 0, 1/2)": [54, 60, 70, 75, 76, 87, 89, 95, 105, 105, 113, 120, 121, 130, 138, 147, 153, 161, 165, 166, 176, 197, 212, 212, 221, 222, 238, 250, 254, 263, 264, 270, 276, 280, 291, 295, 300, 303, 312, 334, 336, 348, 349, 356, 359, 372, 392, 401, 428, 436, 443, 450, 490, 495, 510, 514, 675], "q = (0, 1/2, 1)": [62, 64, 71, 73, 75, 87, 88, 93, 102, 111, 112, 120, 124, 131, 143, 146, 150, 153, 160, 168, 176, 198, 199, 210, 214, 224, 235, 252, 255, 260, 260, 272, 277, 284, 287, 288, 299, 302, 311, 319, 343, 344, 353, 364, 370, 378, 395, 406, 425, 438, 443, 446, 491, 501, 511, 515, 673], "q = (0, 0, 3/2) ≡ (0, 1, 1/2)": [75, 75, 77, 78, 78, 95, 95, 102, 102, 108, 109, 110, 117, 117, 139, 139, 153, 159, 160, 160, 179, 194, 194, 198, 216, 216, 241, 241, 254, 257, 257, 268, 270, 284, 284, 288, 302, 302, 312, 322, 322, 338, 365, 365, 388, 401, 417, 417, 424, 430, 430, 466, 482, 482, 521, 521, 673]}, "dispersion_cm-1": {"(ζ, 0, 0)": {"ζ = 0": [0, 0, 0, 85, 85, 96, 107, 107, 109, 109, 110, 116, 121, 121, 147, 151, 151, 161, 161, 162, 171, 201, 201, 216, 216, 221, 242, 258, 258, 266, 266, 269, 275, 278, 278, 284, 284, 294, 319, 319, 335, 337, 352, 362, 375, 375, 400, 418, 418, 445, 445, 462, 483, 483, 516, 516, 675], "ζ = 3/4*": [53, 65, 72, 73, 81, 86, 93, 96, 102, 111, 115, 116, 123, 126, 139, 148, 151, 156, 164, 166, 177, 195, 200, 203, 217, 223, 244, 248, 254, 259, 261, 272, 275, 280, 285, 291, 294, 305, 316, 319, 337, 340, 360, 367, 370, 379, 395, 407, 419, 435, 443, 451, 487, 499, 510, 519, 674], "ζ = 3/2": [62, 64, 71, 73, 75, 87, 88, 93, 102, 111, 112, 120, 124, 131, 143, 146, 150, 153, 160, 168, 176, 198, 199, 210, 214, 224, 235, 252, 255, 260, 260, 272, 277, 284, 287, 288, 299, 302, 311, 319, 343, 344, 353, 364, 370, 378, 395, 406, 425, 438, 443, 446, 491, 501, 511, 515, 673]}, "(ζ, ζ, 0)": {"ζ = 0": [0, 0, 0, 85, 85, 96, 107, 107, 109, 109, 110, 116, 121, 121, 147, 151, 151, 161, 161, 162, 171, 201, 201, 216, 216, 221, 242, 258, 258, 266, 266, 269, 275, 278, 278, 284, 284, 294, 319, 319, 335, 337, 352, 362, 375, 375, 400, 418, 418, 445, 445, 462, 483, 483, 516, 516, 675], "ζ = 1/3*": [44, 53, 75, 79, 82, 86, 93, 100, 102, 107, 112, 118, 124, 125, 143, 146, 149, 156, 163, 169, 175, 200, 201, 210, 215, 226, 242, 249, 254, 258, 263, 269, 274, 282, 290, 296, 297, 308, 312, 322, 344, 349, 351, 358, 359, 370, 392, 404, 427, 438, 445, 452, 485, 501, 508, 519, 674], "ζ = 1/2": [62, 64, 71, 73, 75, 87, 88, 93, 102, 111, 112, 120, 124, 131, 143, 146, 150, 153, 160, 168, 176, 198, 199, 210, 214, 224, 235, 252, 255, 260, 260, 272, 277, 284, 287, 288, 299, 302, 311, 319, 343, 344, 353, 364, 370, 378, 395, 406, 425, 438, 443, 446, 491, 501, 511, 515, 673]}, "(0, 0, ζ)": {"ζ = 0": [0, 0, 0, 85, 85, 96, 107, 107, 109, 109, 110, 116, 121, 121, 147, 151, 151, 161, 161, 162, 171, 201, 201, 216, 216, 221, 242, 258, 258, 266, 266, 269, 275, 278, 278, 284, 284, 294, 319, 319, 335, 337, 352, 362, 375, 375, 400, 418, 418, 445, 445, 462, 483, 483, 516, 516, 675], "ζ = 3/4*": [52, 52, 74, 74, 78, 87, 87, 87, 111, 111, 112, 122, 132, 132, 136, 146, 146, 155, 165, 165, 182, 199, 199, 208, 222, 222, 245, 245, 258, 258, 260, 271, 280, 280, 286, 293, 296, 296, 321, 325, 325, 340, 367, 367, 367, 398, 398, 398, 411, 430, 442, 442, 497, 497, 509, 509, 675], "ζ = 3/2": [75, 75, 77, 78, 78, 95, 95, 102, 102, 108, 109, 110, 117, 117, 139, 139, 153, 159, 160, 160, 179, 194, 194, 198, 216, 216, 241, 241, 254, 257, 257, 268, 270, 284, 284, 288, 302, 302, 312, 322, 322, 338, 365, 365, 388, 401, 417, 417, 424, 430, 430, 466, 482, 482, 521, 521, 673]}}, "density_of_states": {"bin_width_cm-1": 40, "percent_of_modes": [1, 6, 14, 10, 8, 7, 12, 10, 7, 6, 6, 3, 7, 0, 0, 0, 2]}, "mean_frequency_cm-1": 259, "mean_frequency_by_element_cm-1": {"La": 121, "Nb": 203, "O": 332}, "debye_temperature_of_the_mean_frequency_K": 496, "widest_gap_cm-1": 150, "branch_groups": [{"branches": 21, "range_cm-1": [0, 182], "kinetic_energy_percent": {"La": 80, "O": 12}}, {"branches": 5, "range_cm-1": [194, 228], "kinetic_energy_percent": {"O": 90}}, {"branches": 26, "range_cm-1": [235, 466], "kinetic_energy_percent": {"O": 93}}, {"branches": 4, "range_cm-1": [481, 523], "kinetic_energy_percent": {"O": 99}}, {"branches": 1, "range_cm-1": [673, 676], "kinetic_energy_percent": {"O": 100}}], "zero_point_energy_meV_per_atom": 48.1, "vibrational_free_energy_meV_per_atom": {"50 K": 48, "100 K": 45, "200 K": 32, "298 K": 10, "600 K": -98, "1000 K": -298}, "vibrational_entropy_J_per_K_mol_atoms": {"50 K": 2.2, "100 K": 7.4, "200 K": 17.6, "298 K": 25.7, "600 K": 41.7, "1000 K": 54.1}, "isochoric_heat_capacity_J_per_K_mol_atoms": {"50 K": 4.6, "100 K": 10.9, "200 K": 18.4, "298 K": 21.4, "600 K": 24.0, "1000 K": 24.6}, "isochoric_specific_heat_at_298_K_J_per_g_K": 0.364, "mean_on_site_force_constant_N_per_m": {"La": 146, "Nb": 273, "O": 117}, "rms_displacement_along_one_axis_at_298_K_Å": {"La": 0.08, "Nb": 0.07, "O": 0.094}, "rms_displacement_along_one_axis_at_0_K_Å": {"La": 0.035, "Nb": 0.034, "O": 0.061}, "rms_displacement_by_axis_at_298_K_Å": {"La": {"c": 0.077, "perpendicular to c": 0.082}, "Nb": {"c": 0.071, "perpendicular to c": 0.07}, "O": {"c": 0.093, "perpendicular to c": 0.094}}}, "structure": {"cell": {"a": 10.327, "c": 9.919}, "sites": [["La", "18f", 0.0528, 0.2604, 0.6535], ["Nb", "3a", 0, 0, 0], ["O", "18f", 0.0392, 0.2276, 0.4041], ["O", "18f", 0.0409, 0.184, 0.8937]], "relaxed_in": "r²SCAN", "starting_structure": "a calculated one from the Alexandria database"}, "ground_state": {"method": "r²SCAN", "program": "dft", "energy_above_hull_meV_per_atom": 51, "magnetic_order": "ferromagnetic"}, "notes_on_the_results": {"notes": ["The zone's boundary is listed only where a wave doubles the cell. The softest mode there has 82% of its kinetic energy on La and 10% on O, and moves the atoms mostly perpendicular to c. La moves furthest.", "It's calculated as a metal, without LO–TO splitting, so if the real crystal has a gap, the top of each band of modes may be too low.", "The forces are those of its calculated ferromagnetic order at 0 K.", "The remaining notes are on the crystal's structure and ground state.", "The ground state's Fermi level lies less than 0.1 eV below a gap of about 3.9 eV, with 1 hole between them for every 19 atoms."]}, "run_times": {"this_property": ["r²SCAN single point, 92 runs (spin-polarised): from 20 s (19 atoms, 160 k-points) to 3.0 min (38 atoms, 80 k-points) on 16 vCPUs (AMD EPYC), summing to 2.5 h.", "phonopy, phonon spectrum and thermal properties from given force constants (19 atoms): 2 s on 4 vCPUs (AMD EPYC).", "phonopy, phonon density of states from given force constants (19 atoms): 2 s on 4 vCPUs (AMD EPYC).", "phonopy, phonon dispersion from given force constants (19 atoms): 2 s on 4 vCPUs (AMD EPYC).", "Together these used 40 vCPU-hours."]}}